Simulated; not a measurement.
{"material": "amorphous Mg₀.₆Zr₀.₄O₁.₄ on monolayer MoS₂", "family": "amorphous insulators on monolayer channels", "design": {"channel": "MoS2", "host": "Mg", "guest": "Zr", "share": 0.4, "nitrogen": 0}, "what": "one cell of amorphous Mg₀.₆Zr₀.₄O₁.₄", "formula": "Mg28Zr19O66", "method": "Quenched from the melt with the learned potential PET-MAD, which also gave the vibrations, and relaxed with its cell in r²SCAN (our DFT code). The gap with vibrations is from one snapshot, so its difference from the gap at rest is noisy. A gap is at Γ. It passes over one filled level for every 20 anions, and up to as many empty ones that are spread over fewer than ten atoms. The optical permittivity is from r²SCAN in VASP.", "check_against_measurements": {"summary": "This method failed its check, against 20 barriers for holes by photoemission on MoS₂ and WS₂ of one or more layers. A change of insulator was 1.31 eV off (root mean square), where 0.5 was allowed and predicting no change gives 1.28. The values were 1.0 eV off, and the worst, one each of TiO₂ and ZnO, 2.5 eV. Three changes of channel on silica were 0.95 eV off, against 0.57. Six conduction edges by internal photoemission were from 0.4 eV too low to 1.4 eV too high. These figures are from before hydrogen was tethered to the anions in the melt. The channel's gap, which the barrier for electrons subtracts, is unchecked, as are the density, the permittivity and the bonds.", "properties": {}}, "caveats": ["By our own rule, a cell is partly crystallised if its cations' strongest Bragg peak is over half a perfect crystal's. Glassy ones have 0.15 to 0.4 of it, and some lie between.", "The hybrid's gaps of these glasses can miss those of real films by about 2 eV either way. Silica's is 9.9 eV against a measured 8.9 (Afanas'ev and Stesmans, 2000)."], "quench_ps": 14.1, "partly_crystallised": false, "density_g_cm3": 4.186, "optical_permittivity_zz": 3.728, "gap_ev": {"r2scan": 4.204, "hse06": 5.212, "dielectric_dependent_pbe0": 6.122, "dielectric_dependent_pbe0_with_vibrations": 5.92}, "cations": {"Mg": {"anions_around": 4.679, "median_bond_angstrom": 2.037}, "Zr": {"anions_around": 6.421, "median_bond_angstrom": 2.132}}, "largest_force_left_ev_angstrom": 0.029, "structure_from_learned_potential": {"lattice_angstrom": [[11.154, 0.0, 0.0], [0.0, 11.154, 0.0], [0.0, 0.0, 11.154]], "sites_fractional": [["O", 0.8807, 0.0858, 0.3009], ["O", 0.6217, 0.7373, 0.8091], ["Zr", 0.5131, 0.6613, 0.4916], ["Mg", 0.3741, 0.0399, 0.0444], ["Mg", 0.3079, 0.7625, 0.6584], ["O", 0.5392, 0.0755, 0.1013], ["O", 0.6438, 0.6225, 0.3297], ["Mg", 0.4907, 0.9761, 0.5931], ["Mg", 0.0707, 0.8725, 0.4363], ["O", 0.7915, 0.1825, 0.8894], ["Mg", 0.1757, 0.1553, 0.9548], ["O", 0.3149, 0.6171, 0.5671], ["O", 0.6499, 0.34, 0.443], ["Mg", 0.2572, 0.1022, 0.3835], ["Mg", 0.5379, 0.4455, 0.3067], ["Mg", 0.3912, 0.3787, 0.9487], ["Zr", 0.0733, 0.9983, 0.6669], ["O", 0.9472, 0.9711, 0.5246], ["Mg", 0.2229, 0.9066, 0.8845], ["O", 0.8691, 0.4238, 0.9726], ["O", 0.4935, 0.2266, 0.2906], ["O", 0.699, 0.7287, 0.5322], ["Zr", 0.8374, 0.4692, 0.1515], ["Mg", 0.5206, 0.213, 0.7991], ["O", 0.8819, 0.0101, 0.0537], ["O", 0.4212, 0.5746, 0.361], ["O", 0.905, 0.3435, 0.7125], ["Mg", 0.7327, 0.3461, 0.8787], ["O", 0.0209, 0.8404, 0.1849], ["O", 0.5085, 0.8405, 0.2871], ["O", 0.461, 0.8094, 0.5955], ["O", 0.6549, 0.0929, 0.3908], ["Zr", 0.7596, 0.0864, 0.7327], ["O", 0.2341, 0.7284, 0.1176], ["O", 0.2091, 0.067, 0.7896], ["Zr", 0.7612, 0.2395, 0.3238], ["Mg", 0.5762, 0.2698, 0.1173], ["O", 0.4818, 0.6751, 0.1128], ["O", 0.6858, 0.3944, 0.2131], ["O", 0.6562, 0.2358, 0.6673], ["O", 0.3855, 0.3364, 0.7706], ["O", 0.4006, 0.3347, 0.5036], ["Mg", 0.3451, 0.2715, 0.189], ["Zr", 0.6378, 0.7523, 0.1955], ["O", 0.4528, 0.4064, 0.1377], ["O", 0.7191, 0.592, 0.0421], ["O", 0.8392, 0.509, 0.4921], ["Zr", 0.7314, 0.805, 0.6925], ["Zr", 0.8335, 0.592, 0.8923], ["Mg", 0.059, 0.4278, 0.6886], ["Zr", 0.7827, 0.3725, 0.5875], ["O", 0.0803, 0.5939, 0.6266], ["Zr", 0.1591, 0.639, 0.4658], ["O", 0.16, 0.1233, 0.5523], ["O", 0.1921, 0.9926, 0.0342], ["O", 0.1179, 0.008, 0.3362], ["O", 0.0223, 0.5339, 0.8392], ["Mg", 0.3707, 0.4587, 0.6336], ["Mg", 0.7798, 0.9741, 0.4406], ["O", 0.7914, 0.9281, 0.8238], ["Mg", 0.9596, 0.2321, 0.8428], ["O", 0.5955, 0.0487, 0.853], ["O", 0.1432, 0.4953, 0.3716], ["Zr", 0.184, 0.9037, 0.1974], ["O", 0.2102, 0.2642, 0.3045], ["O", 0.1321, 0.2961, 0.8206], ["O", 0.0366, 0.2436, 0.0182], ["O", 0.2242, 0.7778, 0.3526], ["O", 0.9154, 0.3222, 0.2421], ["Zr", 0.0603, 0.7037, 0.7635], ["O", 0.248, 0.4997, 0.9771], ["Mg", 0.998, 0.1211, 0.4313], ["Mg", 0.881, 0.9323, 0.2113], ["Mg", 0.5562, 0.5209, 0.0517], ["Zr", 0.0895, 0.4227, 0.9668], ["O", 0.9413, 0.0999, 0.7304], ["O", 0.2005, 0.3718, 0.6045], ["Mg", 0.9254, 0.8868, 0.9379], ["Zr", 0.3404, 0.673, 0.9767], ["O", 0.041, 0.494, 0.1267], ["Mg", 0.3628, 0.7001, 0.2527], ["O", 0.953, 0.7135, 0.9678], ["Mg", 0.0804, 0.3811, 0.2584], ["O", 0.8737, 0.7047, 0.7393], ["O", 0.054, 0.8852, 0.8179], ["O", 0.1492, 0.8315, 0.6066], ["Mg", 0.9225, 0.1698, 0.1312], ["Zr", 0.509, 0.0296, 0.281], ["O", 0.8737, 0.6238, 0.2302], ["Mg", 0.573, 0.5704, 0.7753], ["O", 0.3902, 0.8668, 0.947], ["O", 0.241, 0.7285, 0.8231], ["Zr", 0.8229, 0.6624, 0.4054], ["O", 0.3274, 0.2156, 0.0185], ["O", 0.5744, 0.3185, 0.9426], ["O", 0.4246, 0.0568, 0.4459], ["O", 0.3345, 0.0272, 0.2244], ["Zr", 0.2639, 0.2231, 0.691], ["O", 0.9901, 0.7206, 0.4352], ["O", 0.8646, 0.2434, 0.4818], ["O", 0.6823, 0.9699, 0.6059], ["Mg", 0.2469, 0.3728, 0.4361], ["Mg", 0.5604, 0.8687, 0.9112], ["Mg", 0.0299, 0.6758, 0.1322], ["O", 0.6696, 0.8744, 0.0561], ["O", 0.4618, 0.5553, 0.905], ["O", 0.5328, 0.536, 0.6124], ["Zr", 0.5239, 0.2146, 0.4987], ["O", 0.7262, 0.4914, 0.7795], ["O", 0.7388, 0.1856, 0.1361], ["O", 0.4347, 0.1324, 0.6591], ["O", 0.7659, 0.8434, 0.31], ["Zr", 0.7062, 0.0566, 0.0104]]}, "structure_after_r2scan": {"lattice_angstrom": [[11.123, -0.013, 0.014], [-0.013, 11.132, 0.175], [0.014, 0.175, 11.12]], "sites_fractional": [["O", 0.8789, 0.0859, 0.3033], ["O", 0.6433, 0.7223, 0.8234], ["Zr", 0.5168, 0.6646, 0.4882], ["Mg", 0.3759, 0.0406, 0.0462], ["Mg", 0.3111, 0.7615, 0.6621], ["O", 0.5389, 0.072, 0.1065], ["O", 0.6466, 0.6191, 0.3345], ["Mg", 0.4902, 0.9736, 0.603], ["Mg", 0.0744, 0.8733, 0.4469], ["O", 0.7917, 0.1827, 0.8881], ["Mg", 0.1767, 0.1578, 0.9544], ["O", 0.3213, 0.6235, 0.5654], ["O", 0.6457, 0.3391, 0.4403], ["Mg", 0.254, 0.0975, 0.3831], ["Mg", 0.5387, 0.4465, 0.3103], ["Mg", 0.3906, 0.3792, 0.9459], ["Zr", 0.0741, 0.001, 0.6701], ["O", 0.9467, 0.9694, 0.5292], ["Mg", 0.226, 0.9074, 0.885], ["O", 0.86, 0.4313, 0.9748], ["O", 0.487, 0.2207, 0.2921], ["O", 0.7032, 0.7332, 0.529], ["Zr", 0.8349, 0.4742, 0.1511], ["Mg", 0.5201, 0.2126, 0.7985], ["O", 0.8795, 0.0148, 0.0549], ["O", 0.4219, 0.5738, 0.3635], ["O", 0.9043, 0.3435, 0.7092], ["Mg", 0.7322, 0.3458, 0.8823], ["O", 0.0202, 0.8426, 0.1661], ["O", 0.5113, 0.8323, 0.2933], ["O", 0.4756, 0.8036, 0.6156], ["O", 0.6518, 0.0908, 0.3904], ["Zr", 0.7592, 0.0859, 0.7337], ["O", 0.2354, 0.7269, 0.1187], ["O", 0.2095, 0.0712, 0.7891], ["Zr", 0.7584, 0.2395, 0.3236], ["Mg", 0.5721, 0.269, 0.1196], ["O", 0.4844, 0.6767, 0.113], ["O", 0.6825, 0.3952, 0.2107], ["O", 0.6535, 0.2342, 0.6655], ["O", 0.3861, 0.3379, 0.767], ["O", 0.3969, 0.3295, 0.5024], ["Mg", 0.3419, 0.2712, 0.1888], ["Zr", 0.6445, 0.7473, 0.1937], ["O", 0.4502, 0.4067, 0.1388], ["O", 0.7151, 0.5998, 0.0478], ["O", 0.8439, 0.5074, 0.4896], ["Zr", 0.7291, 0.8066, 0.6899], ["Zr", 0.8195, 0.6015, 0.8877], ["Mg", 0.0573, 0.4328, 0.6856], ["Zr", 0.7792, 0.3715, 0.5868], ["O", 0.0862, 0.6013, 0.6266], ["Zr", 0.1641, 0.6365, 0.4629], ["O", 0.1595, 0.1265, 0.5484], ["O", 0.1984, 0.993, 0.0328], ["O", 0.1127, 0.0039, 0.3333], ["O", 0.0171, 0.5343, 0.8347], ["Mg", 0.373, 0.4596, 0.6253], ["Mg", 0.7798, 0.9738, 0.4402], ["O", 0.7922, 0.9245, 0.8218], ["Mg", 0.9605, 0.2314, 0.8393], ["O", 0.5966, 0.0464, 0.8543], ["O", 0.1452, 0.4968, 0.3665], ["Zr", 0.183, 0.9007, 0.1978], ["O", 0.2054, 0.2625, 0.3025], ["O", 0.1325, 0.2997, 0.8179], ["O", 0.0349, 0.245, 0.017], ["O", 0.2288, 0.7791, 0.3523], ["O", 0.9128, 0.3237, 0.2427], ["Zr", 0.0586, 0.7058, 0.7655], ["O", 0.2448, 0.4976, 0.9771], ["Mg", 0.9957, 0.1222, 0.4325], ["Mg", 0.887, 0.9348, 0.2147], ["Mg", 0.5548, 0.5224, 0.0541], ["Zr", 0.085, 0.4247, 0.964], ["O", 0.9416, 0.1004, 0.7312], ["O", 0.1991, 0.3783, 0.5996], ["Mg", 0.9261, 0.8882, 0.9443], ["Zr", 0.3401, 0.6715, 0.9783], ["O", 0.037, 0.4956, 0.1236], ["Mg", 0.3676, 0.7019, 0.2523], ["O", 0.9497, 0.7099, 0.9615], ["Mg", 0.0778, 0.3836, 0.2573], ["O", 0.8749, 0.7096, 0.7298], ["O", 0.0555, 0.8866, 0.8226], ["O", 0.1547, 0.839, 0.6101], ["Mg", 0.9192, 0.1736, 0.1313], ["Zr", 0.5067, 0.0219, 0.2868], ["O", 0.8708, 0.6294, 0.2283], ["Mg", 0.571, 0.5666, 0.7716], ["O", 0.3942, 0.8619, 0.943], ["O", 0.2401, 0.7278, 0.8262], ["Zr", 0.8273, 0.6647, 0.4059], ["O", 0.3279, 0.2161, 0.0193], ["O", 0.5722, 0.3136, 0.9423], ["O", 0.4218, 0.0482, 0.4511], ["O", 0.3332, 0.0219, 0.2276], ["Zr", 0.264, 0.227, 0.6873], ["O", 0.9968, 0.7217, 0.4291], ["O", 0.8593, 0.2404, 0.4833], ["O", 0.6801, 0.9738, 0.6071], ["Mg", 0.2446, 0.3689, 0.4319], ["Mg", 0.5668, 0.8612, 0.9137], ["Mg", 0.0284, 0.6757, 0.1277], ["O", 0.6724, 0.8739, 0.0573], ["O", 0.4617, 0.5557, 0.9049], ["O", 0.5385, 0.5333, 0.6063], ["Zr", 0.5214, 0.2097, 0.4978], ["O", 0.7257, 0.4891, 0.7765], ["O", 0.736, 0.1878, 0.1371], ["O", 0.433, 0.1313, 0.6611], ["O", 0.768, 0.8436, 0.3093], ["Zr", 0.7038, 0.0596, 0.0134]]}, "run_times": ["r²SCAN and HSE06 on the channel in our DFT code, 2 runs (3 to 12 atoms): 8 to 30 s each on 16 vCPUs (AMD EPYC, Intel Xeon).", "melt, quench and vibrations of the glass with PET-MAD, 6 runs (113 atoms): 1,947 to 2,046 s each on 4 vCPUs (AMD EPYC).", "r²SCAN relaxation of the glass in our DFT code, 6 runs (113 atoms): 136 to 338 s each on 16 vCPUs (AMD EPYC, Intel Xeon).", "levels of the glass in our DFT code, once with HSE06 and twice with dielectric-dependent PBE0, 6 runs (113 atoms): 216 to 600 s each on 16 vCPUs (AMD EPYC, Intel Xeon).", "melt and quench of the film with PET-MAD, 16 runs (137 atoms): 1,889 to 3,010 s each on 4 vCPUs (AMD EPYC).", "relaxation of the sheet on the film with PET-MAD and D3, 16 runs (173 atoms): 485 to 681 s each on 4 vCPUs (AMD EPYC).", "r²SCAN+rVV10 relaxation of the stack in our DFT code, 16 runs (173 atoms): 61 to 144 s each on 16 vCPUs (AMD EPYC, Intel Xeon)."]}